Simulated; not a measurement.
{"formula": "CaAl2SiO6", "space_group": "Cc", "property": "point defect", "of": {"defect": "Al vacancy", "site": ["Al", "4a", 0.0081, 0.4107, 0.5208]}, "method": {"name": "HSE06 supercell at one k-point, with the atoms held where r²SCAN left them after a search in PBEsol, and corrected for its size", "program": "VASP 6.6.1, with our DFT code for the band gap and the permittivities, and pydefect 0.10.1 for the correction", "known_error": "This sort of defect wasn't checked systematically, but donors' levels deeper than 0.1 eV were 0.3 eV from measured ones on average, and anion vacancies' 0.5 eV; it binds localised holes less deeply than our study in r²SCAN, by up to 2 eV in the widest gaps."}, "notes": ["At a charge of −1 or above, the vacancy's holes can bond the anions around it in many ways. So further starting structures brought those anions together, or moved one towards the empty site. The most promising new structures, if any, were also relaxed in r²SCAN, and count where it finds them clearly lower. A still lower one isn't ruled out.", "Only the nearest neighbours are listed, so longer bonds may be left out.", "The remaining notes are on the crystal's structure and ground state.", "The gap in r²SCAN is typically 20 to 30% too narrow, by our tests."], "caution": "Some of these results are doubtful; see the notes after them.", "structure": {"cell": {"a": 9.631, "b": 8.631, "c": 5.268, "beta": 105.91}, "sites": [["Ca", "4a", 0, 0.1866, 0], ["Al", "4a", 0.0081, 0.4107, 0.5208], ["Al", "4a", 0.2972, 0.402, 0.9695], ["Si", "4a", 0.2223, 0.0963, 0.5418], ["O", "4a", 0.1065, 0.4266, 0.8833], ["O", "4a", 0.1402, 0.2576, 0.4626], ["O", "4a", 0.1626, 0.0111, 0.7714], ["O", "4a", 0.3737, 0.4742, 0.7329], ["O", "4a", 0.3719, 0.2226, 0.0802], ["O", "4a", 0.3973, 0.0898, 0.634]], "relaxed_in": "r²SCAN", "starting_structure": "a calculated one from the Materials Project"}, "values": {"host_band_gap_eV": 6.64, "stable_charges": null, "transition_levels": [{"charges": "+3/+1", "above_valence_band_eV": null, "below_conduction_band_eV": null}, {"charges": "+1/-2", "above_valence_band_eV": null, "below_conduction_band_eV": null}, {"charges": "-2/-3", "above_valence_band_eV": 2.72, "below_conduction_band_eV": 3.93}]}, "ground_state": {"method": "r²SCAN", "program": "our DFT code", "energy_above_hull_meV_per_atom": 56, "magnetic_order": "none"}, "notes_on_the_results": {"notes": ["Charges from +3 to −3 were calculated, in a supercell of 80 atoms whose images lie 9.6 Å apart. There, at one mean-value k-point, away from Γ, VASP relaxed 71 defect structures with PBEsol, and then, with r²SCAN, the best at each charge that the defect held. A relaxation stops, often at its first step in the second functional, once it is predicted to gain under 4 meV more in the first or 8 meV in the second, and that gain is counted. One that runs out of steps may have up to 50 meV left. The size correction (after Kumagai and Oba) uses a static permittivity of 8.5 to 9.5 by axis. Of two sites it is on the one that is lowest at a charge of −3, by 1.99 eV in PBEsol. Its other charges were started only there, and on another site its levels may differ.", "VASP then ran HSE06 on three of the defect's structures and on the perfect cell, with the atoms held. Those are the states that were stable in r²SCAN or might become so. The valence-band top is the perfect cell's highest level, moved by r²SCAN's step from its k-point to the true top, and the gap of 6.6 eV is HSE06's by our DFT code.", "A hybrid can put a charge's structures and spins in another order than r²SCAN does, and tends to favour bonds between anions. So any other one that r²SCAN had relaxed was to be repeated too, if by r²SCAN's differences of energy it would come within 0.2 eV of being stable in HSE06, within 0.5 eV at a charge that HSE06 hadn't yet run, or within 0.8 eV where it has more such bonds than r²SCAN's choice. That added five runs, at a charge of +3, 0, −1 and −2. By those, the charge of +3 comes out stable too. Four further states at a charge of +2, 0 and −1 were left out, since r²SCAN holds their carriers only loosely. One of them is probably stable all the same.", "The level (+3/+1) isn't settled: at a charge of +2, no state was found that holds its electron, but with a calculated band mass of 0.45 free-electron masses that would be bound too tightly for a hydrogen-like model. The charge of +1 may not be stable at all, since the state at a charge of +2 may lie lower. (+1/−2) isn't settled: at a charge of 0, a further hole may well be held like the one before it, but this method can't show by how much. The charge of +1 may not be stable at all, since the state at a charge of −1 may lie lower. (−2/−3) lies 2.72 eV above the valence-band top and 3.93 eV below the conduction-band bottom.", "At a charge of −3, its 6 nearest O (at first 1.83 to 2.06 Å away) move by 0.2 to 0.7 Å outwards. At a charge of −2, with one unpaired electron and 85% of the atoms' spin on one O, its 6 nearest O (at first 1.83 to 2.06 Å away) move by 0.2 to 0.6 Å outwards. At a charge of +1, one O atom nearby moves 1.8 Å, into the empty site, and then has 2 O at 1.47 to 1.50 Å. At a charge of +3, one O atom nearby moves 1.4 Å towards the site, and then has 2 O at 1.46 Å, while 2 other O atoms move 0.8 to 1.0 Å towards the site, and 4 atoms have between them formed 3 O–O bonds of 1.44 to 1.47 Å.", "At a charge of +3, HSE06 leaves a force of 1.3 eV/Å, net of any in the perfect cell, on an atom, so that state might gain up to some tenths of an eV by relaxing. With self-interaction taken out, the study in r²SCAN traps a hole 3.47 eV from the valence-band top, at a charge of −2. Methods can differ by half an eV or more on such a carrier, even on one structure.", "The study in r²SCAN has these doubts, which the hybrid hasn't tested. With the Fermi level at the valence-band top, Si on Al's site and a distant vacancy of Si together cost 4.0 eV less, so there this vacancy may turn into such a pair.", "HSE06 often makes so wide a gap too narrow, by a few tenths of an eV or, in the widest, by over 2 eV, so levels may lie further from one edge or both than is given, and one just inside the true gap may be missed.", "Separate calculations, on this crystal or similar ones, suggest that, at a charge of +1 or −1, the vacancy may have a lower structure than this search found. So the values that this is estimated to change most aren't given, and others may be off by some tenths of an eV. The other values and notes are for the structures that were found, which may persist behind a barrier that wasn't calculated.", "The remaining notes are on the crystal's structure and ground state.", "Another structure of this formula, one from the Materials Project in space group C2, lies 36 meV per atom below the crystal."]}, "run_times": {"this_property": ["Our DFT code, r²SCAN single point (20 atoms, 45 k-points): 17 s on 4 vCPUs (Intel Xeon).", "Our DFT code, HSE06 single point with band energies (20 atoms, 30 k-points, bands at 1 k-point): 30 s on 16 vCPUs (AMD EPYC).", "Our DFT code, r²SCAN single point with band energies (20 atoms, 90 k-points, bands at 4 k-points): 17 s on 4 vCPUs (Intel Xeon).", "Our DFT code, r²SCAN DFPT Γ-point phonons, permittivity and Born charges with their ground state (20 atoms, 45 k-points, further k-points of its own for the field's response): 30 s on 16 vCPUs (AMD EPYC).", "pydefect, finite-size charge corrections, 91 runs: 2 to 4 s each on 4 vCPUs, summing to 4.1 min.", "Its runs, timed or not, include those on the perfect crystal, and the semilocal search for the defect's structures."]}}